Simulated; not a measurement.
{"molecule": "ZrCl3(NHMe)", "what": "The cross section and rate for the ionisation of trichloro(methylamido)zirconium by electrons, with its polarisability, in the gas", "formula": "CH4Cl3NZr", "ligands": {"NHMe": "methylamido"}, "about": "Each species is calculated as one molecule in vacuum, in its lowest form found. Molecules are chosen to fill series, and some have never been made.", "series": ["The ions of MCl3(NHMe), in the gas", "The ions of Zr(NHMe)X3, in the gas", "The ions of ZrCl3X, in the gas", "The ions of ZrCl₄₋ₙ(NHMe)ₙ, in the gas"], "method": {"structure": "The lowest form found of the neutral, a singlet, from starts that the learned potential OrbMol-v2 proposed. It was relaxed in ωB97X-D3(BJ), in PySCF.", "cross_section": "The binary-encounter-Bethe (BEB) model of Kim and Rudd (Phys. Rev. A 50, 3954), a formula with no fitted constant, on the binding and kinetic energies of Hartree–Fock orbitals from PySCF 2.15.1. Those are in def2-TZVP. The level with the largest share (98%) of the orbital that ωB97X-D3(BJ)'s ion lacks is moved to ωB97M-V's vertical ionisation energy, as is any that lies above that, and the others keep Hartree–Fock's energies, which are often too deep. The rates depend strongly on those levels, so they're rougher than the peak. It's the total over all the ions that a collision gives, but leaves out excitation followed by autoionisation. Orbitals of like energies are listed together. Atoms beyond Ne have that basis uncontracted, and SBKJC core potentials, after Huo and Kim (Chem. Phys. Lett. 319, 576). Ionisation from those cores is left out.", "on_G₀W₀'s_levels": "The same sum, on ωB97X-D3(BJ)'s orbitals in that basis, with their binding energies from PySCF's G₀W₀ (density-fitted, by analytic continuation), and with no level moved. Each estimates a band of the photoelectron spectrum, without spin–orbit coupling, though beyond about 20 eV a real band often breaks up into satellites. Levels that DFT puts deeper than 40 eV only keep DFT's energies, and are marked so. A level's make-up is Löwdin's, in the free atoms' orbitals.", "dipole_and_polarisability": "ωB97M-V without its VV10 term, in PySCF, with all electrons in x2c-TZVPPall and diffuse functions. The polarisability is the electronic part alone, from the dipole in small static fields."}, "checks_against_measurements": ["On 1 measured peak cross section of a transition metal's compound, BEB on Hartree–Fock's levels is off by 0.30 Å² (2.0%), but that is too few to judge. BEB on G₀W₀'s levels is off by 9.7%.", "The rates, and the cross sections away from the peak, aren't checked.", "On 23 measured first photoelectron bands of transition metals' compounds (mostly closed shells), G₀W₀ is off by a mean of 0.25 eV (2.6%) and at most 0.7 eV, which passes the limit of 5% that was set beforehand. Their deeper levels aren't checked.", "On 16 measured polarisabilities (of hydrides, halides, three metallocenes and OsO4), ωB97M-V is off by a mean of 0.31 Å³ (3.6%), which passes the limit of 6% that was set beforehand, as do its trends. It had no case like this one, so this counts as unchecked."], "vertical_ionisation_energy_eV": {"ωB97M-V": 9.75, "PBE0-D3(BJ)": 9.55, "r²SCAN-D4": 9.39, "B2GP-PLYP-D3(BJ)": 9.75, "CCSD(T)": 9.84}, "Hartree–Fock_orbitals_[binding_eV,kinetic_eV,electrons]": [[11.0, 38.3, 2, "moved to the ionisation energy"], [12.4, 23.4, 2], [12.8, 23.8, 4], [13.0, 23.5, 2], [13.4, 22.3, 4], [14.0, 26.3, 4], [14.1, 30.4, 2], [14.5, 30.3, 2], [16.2, 35.7, 2], [16.9, 27.1, 2], [18.5, 33.7, 2], [25.0, 39.2, 2], [29.1, 16.1, 6], [31.9, 48.3, 2], [43.5, 40.3, 6], [70.8, 27.8, 2], [307.0, 436.0, 2], [423.7, 601.9, 2]], "BEB_cross_section_Å²": {"10 eV": 0.0305, "12 eV": 0.289, "15 eV": 1.89, "20 eV": 6.11, "30 eV": 11.8, "50 eV": 16.5, "70 eV": 17.5, "100 eV": 17.0, "200 eV": 13.5, "500 eV": 7.86, "1000 eV": 4.75}, "its_peak": {"eV": 74, "Å²": 17.5}, "BEB_rate_coefficient_for_Maxwellian_electrons_m³_per_s": {"kT = 2 eV": {"value": 2.8e-16, "with_the_methods'_highest_and_lowest_ionisation_energies": [2.8e-16, 3.2e-16]}, "kT = 3 eV": {"value": 2.8e-15, "with_the_methods'_highest_and_lowest_ionisation_energies": [2.7e-15, 2.9e-15]}, "kT = 5 eV": {"value": 2.1e-14, "with_the_methods'_highest_and_lowest_ionisation_energies": [2e-14, 2.1e-14]}, "kT = 10 eV": {"value": 1.2e-13, "with_the_methods'_highest_and_lowest_ionisation_energies": [1.2e-13, 1.2e-13]}}, "on_G₀W₀'s_levels": {"G₀W₀_levels_[binding_eV,kinetic_eV,electrons,make-up]": [[10.1, 39.2, 2, "64% N 2p"], [11.6, 23.7, 2, "99% Cl 3p"], [11.9, 24.5, 4, "90% Cl 3p"], [12.1, 24.3, 2, "90% Cl 3p"], [12.4, 23.0, 4, "83% Cl 3p"], [12.9, 28.1, 6, "67% Cl 3p"], [13.3, 29.9, 2, "59% Cl 3p"], [15.1, 35.9, 2, "38% C 2p, 33% N 2p"], [15.7, 27.6, 2, "53% C 2p, 27% H 1s"], [17.0, 34.5, 2, "40% N 2p, 29% C 2p"], [22.3, 40.3, 2, "34% H 1s, 29% C 2s"], [24.3, 16.1, 6, "90% Cl 3s"], [27.5, 48.9, 2, "46% N 2s"], [38.2, 40.2, 6, "96% Zr 4p"], [62.2, 27.8, 2, "97% Zr 4s", "DFT's"], [281.0, 435.5, 2, "99% C 1s", "DFT's"], [392.6, 601.4, 2, "100% N 1s", "DFT's"]], "BEB_cross_section_Å²": {"12 eV": 0.292, "15 eV": 2.91, "20 eV": 7.75, "30 eV": 14.1, "50 eV": 19.1, "70 eV": 20.0, "100 eV": 19.3, "200 eV": 15.0, "500 eV": 8.69, "1000 eV": 5.23}, "its_peak": {"eV": 71, "Å²": 20.0}, "BEB_rate_coefficient_for_Maxwellian_electrons_m³_per_s": {"kT = 2 eV": 3.9e-16, "kT = 3 eV": 3.7e-15, "kT = 5 eV": 2.6e-14, "kT = 10 eV": 1.4e-13}, "agreement": "Its first level, at 10.06 eV, is 3% above ωB97M-V's vertical ionisation energy. Its peak is 14% above that on Hartree–Fock's levels, and its rate at kT = 3 eV is 34% above theirs."}, "in_ωB97M-V": {"dipole_moment_D": 3.31, "mean_polarisability_Å³": 15.5}, "atoms_in_ωB97X-D3(BJ)_Å": "Zr 0.000 0.000 0.000; Cl -0.507 2.053 -0.986; Cl 0.742 0.201 2.216; Cl 1.579 -1.238 -1.214; C -1.595 -2.404 0.619; N -1.665 -1.062 0.045; H -0.571 -2.616 0.947; H -1.861 -3.170 -0.115; H -2.240 -2.501 1.497; H -2.589 -0.808 -0.278", "run_times": ["ωB97X-D3(BJ) relaxations of a neutral species, with its vibrations, and its single points in four functionals and with spin–orbit coupling, and its ions at that structure, its Hartree–Fock orbitals and its dipole in small fields, in PySCF (10 atoms): 583 s on 8 vCPUs (AMD EPYC).", "ωB97X-D3(BJ) single points of a neutral and its cation, with the neutral's Hartree–Fock orbitals and G0W0 levels, in PySCF (10 atoms): 123 s on 8 vCPUs (AMD EPYC)."]}